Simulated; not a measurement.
{"formula": "NiBi", "space_group": "P6_3/mmc", "property": "surface energy and work function", "of": {"face": "(2 0 -2 1)", "termination": "half a plane of Ni, with Bi at 0.14 Å beneath it as cut"}, "method": {"name": "r²SCAN on a slab", "program": "dft", "known_error": "In our r²SCAN tests, work functions were 0.2 eV too low on average and up to 0.7 (37 faces of 16 crystals), and five elements' mean surface energies within 21% of measurement; compounds' are untested."}, "notes": ["The slab has no spin, so any moment that Ni would take up at the face is left out.", "The surface stress is rough: in our test on one face of a metal, it went from 0.8 to 1.9 N/m with the mesh and the thickness.", "The cut leaves half of one plane on each side, and a face that ends in a whole plane can have very different values.", "The cut breaks 19.7 Ni–Bi (2.71 Å) and 2.2 Ni–Ni (2.62 Å) bonds per nm², for the two new faces together.", "The slab is bare and stoichiometric. A learned potential (PET-OMat) chose its cut and starting positions, from which r²SCAN relaxed it. A reconstruction may have been missed, and no other thickness was tried.", "The values leave out spin–orbit coupling."], "caution": "Some of these results are doubtful; see the notes after them.", "structure": {"cell": {"a": 4.116, "c": 5.242}, "sites": [["Ni", "2a", 0, 0, 0], ["Bi", "2c", "1/3", "2/3", 0.25]], "relaxed_in": "r²SCAN", "starting_structure": "a calculated one from the Materials Project", "slab": {"atoms": 56, "thickness_A": 11.8, "surface_cell": {"a": 8.23, "b": 11.26, "gamma": 79.5}}}, "values": {"surface_energy_J_per_m2": 0.64, "work_function_eV": 4.25, "tensile_surface_stress_averaged_over_directions_N_per_m": 1.1, "outer_atoms_move_out_from_slab_middle_A": {"Ni": -2.6}}, "ground_state": {"method": "r²SCAN", "program": "dft", "energy_above_hull_meV_per_atom": 24, "magnetic_order": "none"}, "notes_on_the_results": {"notes": ["Relaxing forms new Ni–Bi bonds of 2.58 Å in place of severed ones.", "It moves Ni atoms by up to 2.6 Å, so the values are of a face that has rearranged, and may no longer end as it was cut."]}, "run_times": {"this_property": ["The learned potential PET-OMat, first guess at the structure, which DFT may not use (4 atoms): 9 s on 4 vCPUs (Intel Xeon).", "The learned potential PET-OMat, screening and relaxations of candidate slabs, 3 runs (at most 112 atoms): from 31 s (1 face) to 2.2 min (13 faces) on 16 vCPUs, summing to 3.3 min.", "r²SCAN relaxation in a fixed cell, 5 runs (cell with vacuum): from 12 s (12 atoms, 81 k-points, 5 steps) to 2.5 min (56 atoms, 20 k-points, 6 steps) on 16 vCPUs (AMD EPYC), summing to 4.8 min.", "r²SCAN single point, 6 runs: from 17 s (8 atoms, 1,456 k-points) to 2.3 min (56 atoms, 35 k-points, cell with vacuum) on 16 vCPUs (AMD EPYC), summing to 6.7 min.", "r²SCAN single point, 3 runs: from 11 s (4 atoms, 2,548 k-points) to 41 s (12 atoms, 196 k-points, cell with vacuum) on 4 vCPUs (AMD EPYC), summing to 91 s.", "Together these used 4.1 vCPU-hours.", "These runs were for 5 cuts of its faces together."]}}